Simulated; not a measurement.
{"formula": "HfNiRhIn", "space_group": "F-43m", "property": "plasma frequency and Fermi velocity", "method": {"name": "r²SCAN", "program": "The DFT code and BoltzTraP2 26.3.1", "known_error": "In our tests on 28 metals, its plasma frequencies missed the measured ones by 13% in the median and were mostly too high, most of all in the magnets Fe and FeSn, at 1.7 and 2.6 times the measured."}, "notes": ["BoltzTraP2 interpolated the bands from 169 irreducible k-points. The sums over the Fermi surface are at 300 K, without spin–orbit coupling, averaged over magnetic domains. The plasma frequency is Drude's, unscreened. All electrons are taken to have one mean free path λ, which isn't calculated. Correlations that make electrons heavier are left out.", "These are the figures of the magnetic order that is given, and can change much with that order."], "caution": "The crystal's structure or ground state is in some doubt; see the notes after the results.", "structure": {"cell": {"a": 6.357}, "sites": [["Hf", "4a", 0, 0, 0], ["Ni", "4c", 0.25, 0.25, 0.25], ["Rh", "4d", 0.75, 0.75, 0.75], ["In", "4b", 0.5, 0.5, 0.5]], "relaxed_in": "r²SCAN", "starting_structure": "a calculated one from the Open Quantum Materials Database"}, "values": {"plasma_frequency_eV": 3.07, "rms_fermi_velocity_1e5_m_per_s": 3.73, "resistivity_times_mean_free_path_1e-16_ohm_m2": 20.7}, "ground_state": {"method": "r²SCAN", "program": "dft", "energy_above_hull_meV_per_atom": 51, "magnetic_order": "antiferromagnetic"}, "notes_on_the_results": {"notes": ["On their own k-mesh, these sums have 0.42 states per eV and atom at the Fermi level.", "The remaining notes are on the crystal's structure and ground state.", "Only some starts reach its moments, and DFT often gives such a metal moments that the real one lacks, so this one's may not be real."]}, "run_times": {"this_property": ["r²SCAN single point with band energies, 3 runs (8 atoms, 1,728 k-points, spin-polarised): from 30 s (bands at 88 k-points) to 46 s (bands at 320 k-points) on 16 vCPUs (AMD EPYC), summing to 1.9 min.", "BoltzTraP2, band interpolation and Boltzmann transport, 2 runs (8 atoms, 10 bands): 5 s (88 irreducible k-points) and 6 s (169 irreducible k-points) on 4 vCPUs (AMD EPYC).", "Together these used 31 vCPU-minutes."]}}